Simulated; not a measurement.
{"series": "XPS shifts: pairs of H in oxygen vacancies in amorphous In–Ga–Zn oxides with In:Zn = 1:2", "what_changes": "Ga's share of the cations, and the rate of cooling where the members' names differ in it", "about": "These values are gathered from the members' own records, and the series may have further members that aren't given here. A pair of members is compared in the methods that have both. The methods disagree on it if two put it in opposite orders, each by more than any stated margin, and it's otherwise too close to tell if one is within that margin. Signs are counted likewise. A percentage is null where the mean size is within the margin. Agreement between methods doesn't show that they're right.", "quantities": [{"quantity": "the mean over a film of the O 1s shift of a hydroxyl's O at charge +2, with the hole, in eV", "methods_and_checks": ["Plane-wave PAW DFT in VASP 6.6.1, with the potentials In_d, Ga_d_GW, Zn, O and H, at 450 eV, in a periodic amorphous cell of about 72 metal atoms, made self-consistent at the one k-point (¼, ¼, ¼). Each run begins with a rough one in PBEsol, which in a charged cell gives a BRMIX warning, as it starts from neutral atoms. Every run is a single point at a structure that r²SCAN relaxed in our DFT code, in a cell that a learned potential had quenched. A defect's structure is a minimum from a search about one site. It needn't be the lowest there, nor its charge the stable one. The cell has one defect for about 100 O, and a uniform background cancels any charge. Its O are matched to the perfect film's by the least movement, which also names any vacant site, and a distance from the defect is from the nearest of that site and its H. r²SCAN and LAK are meta-GGAs, and HSE06 is a screened hybrid. A shift is a core electron's binding energy, as XPS sees it, less its element's mean in the perfect cell. An initial-state shift has no hole, and is that of the depth of r²SCAN's 1s level, for the metals too. A shift with the hole comes from the cost in total energy of taking an electron from one atom's O 1s, In 3d, Ga 2p or Zn 2p shell and out of the cell, while the valence electrons relax, without spin, and the atoms and the other core electrons are held. That cost less the 1s level's depth is set against its mean over eight O, or two atoms of that metal, drawn at random from the perfect cell, and the difference is added to the initial-state shift. A defect's cell is aligned with the perfect one on the levels of the half of the atoms that lie furthest from the defect. The atoms described are any hydroxyl's O, the nearest metal to any H on metal and, where electrons are trapped, the nearby metal or pair of metals whose spheres gain most s electrons in r²SCAN. Beside an H, those must also match the metals that hold the electrons in our DFT code. If that leaves no O or no metal, the most changed one is added, which is that within 4 Å whose 1s level the defect moves most, up or down. In, Ga and Zn count as bonded to O within 2.65, 2.35 and 2.5 Å, and to H within 2.45, 2.2 and 2.25, and H to O within 1.3. An initial-state shift can have the wrong sign beside a defect: in our first 450 or so defects, r²SCAN's hole added 0.4 to 1.0 eV at a hydroxyl, and took 0.3 to 1.0 eV from a metal with trapped electrons, 0.2 ± 0.1 from a hydride's metal and 0.1 ± 0.2 from an O beside a vacancy. Beside a charged defect that was alone, with no free carriers, the shifts would be roughly 0.2 eV higher for each positive charge and lower for each negative one, which can be 100% of them, and that isn't added. The few drawn atoms leave the zero of the shifts with a hole unsure by about 0.04 eV, or 8% of a shift of 0.5 eV. In five defects' cells, a cutoff of 600 eV or four k-points moved r²SCAN's shifts by at most 0.01 eV, or 2% of their mean size. Between gases, such shifts were within about 5% of those of PySCF with all electrons, though each metal had only two or three gases. No larger cell was tried, and no second code has repeated a film. Against hydroxyls' measured O 1s shifts in eight crystalline hydroxides and oxyhydroxides, r²SCAN's were 14% (0.16 eV) off on average, mostly too small, which passes our bar of 25%. LAK's and HSE06's were 12% off. In amorphous InGaZnO₄, ZnGa₂O₄ and ZnAl₂O₄, seven separations of O 1s from a metal's line, less the same in that metal's own oxide, were 92% (0.23 eV) off in r²SCAN, which misses that bar, though the sources themselves scatter by 0.1 to 0.3 eV. The shifts of metal–metal bonds in GaSe and InSe had the right sign and were 33% too small, but are too few for a test. No shift at a vacancy or a hydride was checked. Sites with no such form, which can be most of them, give no value. Two sites that lead to one form count once, and a quantity is over those that have it in all its methods. The methods share their atoms, so they can agree on a difference that is only the sample's scatter."], "members": [{"member": "In:Ga:Zn = 1:0:2, cooled at 10 K/ps", "note": "Over 7 values, with a standard error of about 0.15.", "r²SCAN": 1.45, "LAK": 1.61, "HSE06": 1.49}, {"member": "In:Ga:Zn = 1:1:2, cooled at 30 K/ps", "note": "Over 8 values, with a standard error of about 0.11. In 1, the form leaves a lasting rearrangement of the film.", "r²SCAN": 1.65, "LAK": 1.8, "HSE06": 1.68}, {"member": "In:Ga:Zn = 1:3:2, cooled at 10 K/ps", "note": "Over 8 values, with a standard error of about 0.20. In 1, the form leaves a lasting rearrangement of the film.", "r²SCAN": 1.54, "LAK": 1.67, "HSE06": 1.56}], "agreement": {"margin": 0.28, "all methods": {"on_each_member's_sign": {"agree": 3, "disagree": 0}, "on_each_pair's_order": {"agree": 0, "disagree": 0, "too_close_to_tell": 3}}, "LAK against r²SCAN": {"on_each_member's_sign": {"agree": 3, "disagree": 0}, "on_each_pair's_order": {"agree": 0, "disagree": 0, "too_close_to_tell": 3}, "mean_difference": 0.147, "mean_absolute_difference_as_percent_of_the_mean_size": 9.5, "mean_absolute_difference_in_changes_between_members_as_percent_of_their_mean_size": null}, "HSE06 against r²SCAN": {"on_each_member's_sign": {"agree": 3, "disagree": 0}, "on_each_pair's_order": {"agree": 0, "disagree": 0, "too_close_to_tell": 3}, "mean_difference": 0.03, "mean_absolute_difference_as_percent_of_the_mean_size": 1.9, "mean_absolute_difference_in_changes_between_members_as_percent_of_their_mean_size": null}}}, {"quantity": "the mean over a film of the O 1s shift of the most changed O within 4 Å at charge 0, with the hole, in eV", "methods_and_checks": ["Plane-wave PAW DFT in VASP 6.6.1, with the potentials In_d, Ga_d_GW, Zn, O and H, at 450 eV, in a periodic amorphous cell of about 72 metal atoms, made self-consistent at the one k-point (¼, ¼, ¼). Each run begins with a rough one in PBEsol, which in a charged cell gives a BRMIX warning, as it starts from neutral atoms. Every run is a single point at a structure that r²SCAN relaxed in our DFT code, in a cell that a learned potential had quenched. A defect's structure is a minimum from a search about one site. It needn't be the lowest there, nor its charge the stable one. The cell has one defect for about 100 O, and a uniform background cancels any charge. Its O are matched to the perfect film's by the least movement, which also names any vacant site, and a distance from the defect is from the nearest of that site and its H. r²SCAN and LAK are meta-GGAs, and HSE06 is a screened hybrid. A shift is a core electron's binding energy, as XPS sees it, less its element's mean in the perfect cell. An initial-state shift has no hole, and is that of the depth of r²SCAN's 1s level, for the metals too. A shift with the hole comes from the cost in total energy of taking an electron from one atom's O 1s, In 3d, Ga 2p or Zn 2p shell and out of the cell, while the valence electrons relax, without spin, and the atoms and the other core electrons are held. That cost less the 1s level's depth is set against its mean over eight O, or two atoms of that metal, drawn at random from the perfect cell, and the difference is added to the initial-state shift. A defect's cell is aligned with the perfect one on the levels of the half of the atoms that lie furthest from the defect. The atoms described are any hydroxyl's O, the nearest metal to any H on metal and, where electrons are trapped, the nearby metal or pair of metals whose spheres gain most s electrons in r²SCAN. Beside an H, those must also match the metals that hold the electrons in our DFT code. If that leaves no O or no metal, the most changed one is added, which is that within 4 Å whose 1s level the defect moves most, up or down. In, Ga and Zn count as bonded to O within 2.65, 2.35 and 2.5 Å, and to H within 2.45, 2.2 and 2.25, and H to O within 1.3. An initial-state shift can have the wrong sign beside a defect: in our first 450 or so defects, r²SCAN's hole added 0.4 to 1.0 eV at a hydroxyl, and took 0.3 to 1.0 eV from a metal with trapped electrons, 0.2 ± 0.1 from a hydride's metal and 0.1 ± 0.2 from an O beside a vacancy. Beside a charged defect that was alone, with no free carriers, the shifts would be roughly 0.2 eV higher for each positive charge and lower for each negative one, which can be 100% of them, and that isn't added. The few drawn atoms leave the zero of the shifts with a hole unsure by about 0.04 eV, or 8% of a shift of 0.5 eV. In five defects' cells, a cutoff of 600 eV or four k-points moved r²SCAN's shifts by at most 0.01 eV, or 2% of their mean size. Between gases, such shifts were within about 5% of those of PySCF with all electrons, though each metal had only two or three gases. No larger cell was tried, and no second code has repeated a film. Against hydroxyls' measured O 1s shifts in eight crystalline hydroxides and oxyhydroxides, r²SCAN's were 14% (0.16 eV) off on average, mostly too small, which passes our bar of 25%. LAK's and HSE06's were 12% off. In amorphous InGaZnO₄, ZnGa₂O₄ and ZnAl₂O₄, seven separations of O 1s from a metal's line, less the same in that metal's own oxide, were 92% (0.23 eV) off in r²SCAN, which misses that bar, though the sources themselves scatter by 0.1 to 0.3 eV. The shifts of metal–metal bonds in GaSe and InSe had the right sign and were 33% too small, but are too few for a test. No shift at a vacancy or a hydride was checked. Sites with no such form, which can be most of them, give no value. Two sites that lead to one form count once, and a quantity is over those that have it in all its methods. The methods share their atoms, so they can agree on a difference that is only the sample's scatter."], "members": [{"member": "In:Ga:Zn = 1:0:2, cooled at 10 K/ps", "note": "Over 8 values, with a standard error of about 0.16. In 1, the form lies over another that a wider search found at its site. In 2, the form leaves a lasting rearrangement of the film.", "r²SCAN": -0.14, "LAK": -0.13, "HSE06": -0.13}, {"member": "In:Ga:Zn = 1:1:2, cooled at 30 K/ps", "note": "Over 8 values, with a standard error of about 0.16. In 2, the form leaves a lasting rearrangement of the film.", "r²SCAN": -0.1, "LAK": -0.11, "HSE06": -0.11}, {"member": "In:Ga:Zn = 1:3:2, cooled at 10 K/ps", "note": "Over 8 values, with a standard error of about 0.16. In 1, the form leaves a lasting rearrangement of the film. In 1, the form relaxes to another structure in HSE06.", "r²SCAN": -0.27, "LAK": -0.28, "HSE06": -0.28}], "agreement": {"margin": 0.23, "all methods": {"on_each_member's_sign": {"agree": 1, "disagree": 0, "too_close_to_tell": 2}, "on_each_pair's_order": {"agree": 0, "disagree": 0, "too_close_to_tell": 3}}, "LAK against r²SCAN": {"on_each_member's_sign": {"agree": 1, "disagree": 0, "too_close_to_tell": 2}, "on_each_pair's_order": {"agree": 0, "disagree": 0, "too_close_to_tell": 3}, "mean_difference": -0.00333, "mean_absolute_difference_as_percent_of_the_mean_size": null, "mean_absolute_difference_in_changes_between_members_as_percent_of_their_mean_size": null}, "HSE06 against r²SCAN": {"on_each_member's_sign": {"agree": 1, "disagree": 0, "too_close_to_tell": 2}, "on_each_pair's_order": {"agree": 0, "disagree": 0, "too_close_to_tell": 3}, "mean_difference": -0.00333, "mean_absolute_difference_as_percent_of_the_mean_size": null, "mean_absolute_difference_in_changes_between_members_as_percent_of_their_mean_size": null}}}, {"quantity": "the mean over a film of the Zn 2p shift of the nearest metal to an H on metal at charge +2, with the hole, in eV", "methods_and_checks": ["Plane-wave PAW DFT in VASP 6.6.1, with the potentials In_d, Ga_d_GW, Zn, O and H, at 450 eV, in a periodic amorphous cell of about 72 metal atoms, made self-consistent at the one k-point (¼, ¼, ¼). Each run begins with a rough one in PBEsol, which in a charged cell gives a BRMIX warning, as it starts from neutral atoms. Every run is a single point at a structure that r²SCAN relaxed in our DFT code, in a cell that a learned potential had quenched. A defect's structure is a minimum from a search about one site. It needn't be the lowest there, nor its charge the stable one. The cell has one defect for about 100 O, and a uniform background cancels any charge. Its O are matched to the perfect film's by the least movement, which also names any vacant site, and a distance from the defect is from the nearest of that site and its H. r²SCAN and LAK are meta-GGAs, and HSE06 is a screened hybrid. A shift is a core electron's binding energy, as XPS sees it, less its element's mean in the perfect cell. An initial-state shift has no hole, and is that of the depth of r²SCAN's 1s level, for the metals too. A shift with the hole comes from the cost in total energy of taking an electron from one atom's O 1s, In 3d, Ga 2p or Zn 2p shell and out of the cell, while the valence electrons relax, without spin, and the atoms and the other core electrons are held. That cost less the 1s level's depth is set against its mean over eight O, or two atoms of that metal, drawn at random from the perfect cell, and the difference is added to the initial-state shift. A defect's cell is aligned with the perfect one on the levels of the half of the atoms that lie furthest from the defect. The atoms described are any hydroxyl's O, the nearest metal to any H on metal and, where electrons are trapped, the nearby metal or pair of metals whose spheres gain most s electrons in r²SCAN. Beside an H, those must also match the metals that hold the electrons in our DFT code. If that leaves no O or no metal, the most changed one is added, which is that within 4 Å whose 1s level the defect moves most, up or down. In, Ga and Zn count as bonded to O within 2.65, 2.35 and 2.5 Å, and to H within 2.45, 2.2 and 2.25, and H to O within 1.3. An initial-state shift can have the wrong sign beside a defect: in our first 450 or so defects, r²SCAN's hole added 0.4 to 1.0 eV at a hydroxyl, and took 0.3 to 1.0 eV from a metal with trapped electrons, 0.2 ± 0.1 from a hydride's metal and 0.1 ± 0.2 from an O beside a vacancy. Beside a charged defect that was alone, with no free carriers, the shifts would be roughly 0.2 eV higher for each positive charge and lower for each negative one, which can be 100% of them, and that isn't added. The few drawn atoms leave the zero of the shifts with a hole unsure by about 0.04 eV, or 8% of a shift of 0.5 eV. In five defects' cells, a cutoff of 600 eV or four k-points moved r²SCAN's shifts by at most 0.01 eV, or 2% of their mean size. Between gases, such shifts were within about 5% of those of PySCF with all electrons, though each metal had only two or three gases. No larger cell was tried, and no second code has repeated a film. Against hydroxyls' measured O 1s shifts in eight crystalline hydroxides and oxyhydroxides, r²SCAN's were 14% (0.16 eV) off on average, mostly too small, which passes our bar of 25%. LAK's and HSE06's were 12% off. In amorphous InGaZnO₄, ZnGa₂O₄ and ZnAl₂O₄, seven separations of O 1s from a metal's line, less the same in that metal's own oxide, were 92% (0.23 eV) off in r²SCAN, which misses that bar, though the sources themselves scatter by 0.1 to 0.3 eV. The shifts of metal–metal bonds in GaSe and InSe had the right sign and were 33% too small, but are too few for a test. No shift at a vacancy or a hydride was checked. Sites with no such form, which can be most of them, give no value. Two sites that lead to one form count once, and a quantity is over those that have it in all its methods. The methods share their atoms, so they can agree on a difference that is only the sample's scatter."], "members": [{"member": "In:Ga:Zn = 1:0:2, cooled at 10 K/ps", "note": "Over 6 values, with a standard error of about 0.05.", "r²SCAN": 0.47, "LAK": 0.44, "HSE06": 0.48}, {"member": "In:Ga:Zn = 1:1:2, cooled at 30 K/ps", "note": "Over 6 values, with a standard error of about 0.08. In 1, the form leaves a lasting rearrangement of the film.", "r²SCAN": 0.41, "LAK": 0.37, "HSE06": 0.43}], "agreement": {"margin": 0.12, "all methods": {"on_each_member's_sign": {"agree": 2, "disagree": 0}, "on_each_pair's_order": {"agree": 0, "disagree": 0, "too_close_to_tell": 1}}, "LAK against r²SCAN": {"on_each_member's_sign": {"agree": 2, "disagree": 0}, "on_each_pair's_order": {"agree": 0, "disagree": 0, "too_close_to_tell": 1}, "mean_difference": -0.035, "mean_absolute_difference_as_percent_of_the_mean_size": 8.0, "mean_absolute_difference_in_changes_between_members_as_percent_of_their_mean_size": null}, "HSE06 against r²SCAN": {"on_each_member's_sign": {"agree": 2, "disagree": 0}, "on_each_pair's_order": {"agree": 0, "disagree": 0, "too_close_to_tell": 1}, "mean_difference": 0.015, "mean_absolute_difference_as_percent_of_the_mean_size": 3.4, "mean_absolute_difference_in_changes_between_members_as_percent_of_their_mean_size": null}}}, {"quantity": "the mean over a film of the Zn 2p shift of the nearest metal to an H on metal at charge 0, with the hole, in eV", "methods_and_checks": ["Plane-wave PAW DFT in VASP 6.6.1, with the potentials In_d, Ga_d_GW, Zn, O and H, at 450 eV, in a periodic amorphous cell of about 72 metal atoms, made self-consistent at the one k-point (¼, ¼, ¼). Each run begins with a rough one in PBEsol, which in a charged cell gives a BRMIX warning, as it starts from neutral atoms. Every run is a single point at a structure that r²SCAN relaxed in our DFT code, in a cell that a learned potential had quenched. A defect's structure is a minimum from a search about one site. It needn't be the lowest there, nor its charge the stable one. The cell has one defect for about 100 O, and a uniform background cancels any charge. Its O are matched to the perfect film's by the least movement, which also names any vacant site, and a distance from the defect is from the nearest of that site and its H. r²SCAN and LAK are meta-GGAs, and HSE06 is a screened hybrid. A shift is a core electron's binding energy, as XPS sees it, less its element's mean in the perfect cell. An initial-state shift has no hole, and is that of the depth of r²SCAN's 1s level, for the metals too. A shift with the hole comes from the cost in total energy of taking an electron from one atom's O 1s, In 3d, Ga 2p or Zn 2p shell and out of the cell, while the valence electrons relax, without spin, and the atoms and the other core electrons are held. That cost less the 1s level's depth is set against its mean over eight O, or two atoms of that metal, drawn at random from the perfect cell, and the difference is added to the initial-state shift. A defect's cell is aligned with the perfect one on the levels of the half of the atoms that lie furthest from the defect. The atoms described are any hydroxyl's O, the nearest metal to any H on metal and, where electrons are trapped, the nearby metal or pair of metals whose spheres gain most s electrons in r²SCAN. Beside an H, those must also match the metals that hold the electrons in our DFT code. If that leaves no O or no metal, the most changed one is added, which is that within 4 Å whose 1s level the defect moves most, up or down. In, Ga and Zn count as bonded to O within 2.65, 2.35 and 2.5 Å, and to H within 2.45, 2.2 and 2.25, and H to O within 1.3. An initial-state shift can have the wrong sign beside a defect: in our first 450 or so defects, r²SCAN's hole added 0.4 to 1.0 eV at a hydroxyl, and took 0.3 to 1.0 eV from a metal with trapped electrons, 0.2 ± 0.1 from a hydride's metal and 0.1 ± 0.2 from an O beside a vacancy. Beside a charged defect that was alone, with no free carriers, the shifts would be roughly 0.2 eV higher for each positive charge and lower for each negative one, which can be 100% of them, and that isn't added. The few drawn atoms leave the zero of the shifts with a hole unsure by about 0.04 eV, or 8% of a shift of 0.5 eV. In five defects' cells, a cutoff of 600 eV or four k-points moved r²SCAN's shifts by at most 0.01 eV, or 2% of their mean size. Between gases, such shifts were within about 5% of those of PySCF with all electrons, though each metal had only two or three gases. No larger cell was tried, and no second code has repeated a film. Against hydroxyls' measured O 1s shifts in eight crystalline hydroxides and oxyhydroxides, r²SCAN's were 14% (0.16 eV) off on average, mostly too small, which passes our bar of 25%. LAK's and HSE06's were 12% off. In amorphous InGaZnO₄, ZnGa₂O₄ and ZnAl₂O₄, seven separations of O 1s from a metal's line, less the same in that metal's own oxide, were 92% (0.23 eV) off in r²SCAN, which misses that bar, though the sources themselves scatter by 0.1 to 0.3 eV. The shifts of metal–metal bonds in GaSe and InSe had the right sign and were 33% too small, but are too few for a test. No shift at a vacancy or a hydride was checked. Sites with no such form, which can be most of them, give no value. Two sites that lead to one form count once, and a quantity is over those that have it in all its methods. The methods share their atoms, so they can agree on a difference that is only the sample's scatter."], "members": [{"member": "In:Ga:Zn = 1:0:2, cooled at 10 K/ps", "note": "Over 13 values, with a standard error of about 0.07. In 2, the form lies over another that a wider search found at its site. In 3, the form leaves a lasting rearrangement of the film.", "r²SCAN": 0.16, "LAK": 0.12, "HSE06": 0.14}, {"member": "In:Ga:Zn = 1:1:2, cooled at 30 K/ps", "note": "Over 7 values, with a standard error of about 0.14. In 1, the form leaves a lasting rearrangement of the film.", "r²SCAN": 0.09, "LAK": 0.05, "HSE06": 0.08}, {"member": "In:Ga:Zn = 1:3:2, cooled at 10 K/ps", "note": "Over 4 values, with a standard error of about 0.15.", "r²SCAN": 0.27, "LAK": 0.23, "HSE06": 0.26}], "agreement": {"margin": 0.22, "all methods": {"on_each_member's_sign": {"agree": 1, "disagree": 0, "too_close_to_tell": 2}, "on_each_pair's_order": {"agree": 0, "disagree": 0, "too_close_to_tell": 3}}, "LAK against r²SCAN": {"on_each_member's_sign": {"agree": 1, "disagree": 0, "too_close_to_tell": 2}, "on_each_pair's_order": {"agree": 0, "disagree": 0, "too_close_to_tell": 3}, "mean_difference": -0.04, "mean_absolute_difference_as_percent_of_the_mean_size": null, "mean_absolute_difference_in_changes_between_members_as_percent_of_their_mean_size": null}, "HSE06 against r²SCAN": {"on_each_member's_sign": {"agree": 1, "disagree": 0, "too_close_to_tell": 2}, "on_each_pair's_order": {"agree": 0, "disagree": 0, "too_close_to_tell": 3}, "mean_difference": -0.0133, "mean_absolute_difference_as_percent_of_the_mean_size": null, "mean_absolute_difference_in_changes_between_members_as_percent_of_their_mean_size": null}}}, {"quantity": "the mean over a film of the change from the perfect film in the mean initial-state shift of the O other than a hydroxyl's within 4 Å of the defect at charge +2, in eV", "methods_and_checks": ["Plane-wave PAW DFT in VASP 6.6.1, with the potentials In_d, Ga_d_GW, Zn, O and H, at 450 eV, in a periodic amorphous cell of about 72 metal atoms, made self-consistent at the one k-point (¼, ¼, ¼). Each run begins with a rough one in PBEsol, which in a charged cell gives a BRMIX warning, as it starts from neutral atoms. Every run is a single point at a structure that r²SCAN relaxed in our DFT code, in a cell that a learned potential had quenched. A defect's structure is a minimum from a search about one site. It needn't be the lowest there, nor its charge the stable one. The cell has one defect for about 100 O, and a uniform background cancels any charge. Its O are matched to the perfect film's by the least movement, which also names any vacant site, and a distance from the defect is from the nearest of that site and its H. r²SCAN and LAK are meta-GGAs, and HSE06 is a screened hybrid. A shift is a core electron's binding energy, as XPS sees it, less its element's mean in the perfect cell. An initial-state shift has no hole, and is that of the depth of r²SCAN's 1s level, for the metals too. A shift with the hole comes from the cost in total energy of taking an electron from one atom's O 1s, In 3d, Ga 2p or Zn 2p shell and out of the cell, while the valence electrons relax, without spin, and the atoms and the other core electrons are held. That cost less the 1s level's depth is set against its mean over eight O, or two atoms of that metal, drawn at random from the perfect cell, and the difference is added to the initial-state shift. A defect's cell is aligned with the perfect one on the levels of the half of the atoms that lie furthest from the defect. The atoms described are any hydroxyl's O, the nearest metal to any H on metal and, where electrons are trapped, the nearby metal or pair of metals whose spheres gain most s electrons in r²SCAN. Beside an H, those must also match the metals that hold the electrons in our DFT code. If that leaves no O or no metal, the most changed one is added, which is that within 4 Å whose 1s level the defect moves most, up or down. In, Ga and Zn count as bonded to O within 2.65, 2.35 and 2.5 Å, and to H within 2.45, 2.2 and 2.25, and H to O within 1.3. An initial-state shift can have the wrong sign beside a defect: in our first 450 or so defects, r²SCAN's hole added 0.4 to 1.0 eV at a hydroxyl, and took 0.3 to 1.0 eV from a metal with trapped electrons, 0.2 ± 0.1 from a hydride's metal and 0.1 ± 0.2 from an O beside a vacancy. Beside a charged defect that was alone, with no free carriers, the shifts would be roughly 0.2 eV higher for each positive charge and lower for each negative one, which can be 100% of them, and that isn't added. The few drawn atoms leave the zero of the shifts with a hole unsure by about 0.04 eV, or 8% of a shift of 0.5 eV. In five defects' cells, a cutoff of 600 eV or four k-points moved r²SCAN's shifts by at most 0.01 eV, or 2% of their mean size. Between gases, such shifts were within about 5% of those of PySCF with all electrons, though each metal had only two or three gases. No larger cell was tried, and no second code has repeated a film. Against hydroxyls' measured O 1s shifts in eight crystalline hydroxides and oxyhydroxides, r²SCAN's were 14% (0.16 eV) off on average, mostly too small, which passes our bar of 25%. LAK's and HSE06's were 12% off. In amorphous InGaZnO₄, ZnGa₂O₄ and ZnAl₂O₄, seven separations of O 1s from a metal's line, less the same in that metal's own oxide, were 92% (0.23 eV) off in r²SCAN, which misses that bar, though the sources themselves scatter by 0.1 to 0.3 eV. The shifts of metal–metal bonds in GaSe and InSe had the right sign and were 33% too small, but are too few for a test. No shift at a vacancy or a hydride was checked. Sites with no such form, which can be most of them, give no value. Two sites that lead to one form count once, and a quantity is over those that have it in all its methods. The methods share their atoms, so they can agree on a difference that is only the sample's scatter."], "members": [{"member": "In:Ga:Zn = 1:0:2, cooled at 10 K/ps", "note": "Over 7 values, with a standard error of about 0.01.", "r²SCAN": 0.14}, {"member": "In:Ga:Zn = 1:1:2, cooled at 30 K/ps", "note": "Over 8 values, with a standard error of about 0.03. In 1, the form leaves a lasting rearrangement of the film.", "r²SCAN": 0.19}, {"member": "In:Ga:Zn = 1:3:2, cooled at 10 K/ps", "note": "Over 8 values, with a standard error of about 0.04. In 1, the form leaves a lasting rearrangement of the film.", "r²SCAN": 0.19}]}, {"quantity": "the mean over a film of the change from the perfect film in the mean initial-state shift of the O within 4 Å of the defect at charge 0, in eV", "methods_and_checks": ["Plane-wave PAW DFT in VASP 6.6.1, with the potentials In_d, Ga_d_GW, Zn, O and H, at 450 eV, in a periodic amorphous cell of about 72 metal atoms, made self-consistent at the one k-point (¼, ¼, ¼). Each run begins with a rough one in PBEsol, which in a charged cell gives a BRMIX warning, as it starts from neutral atoms. Every run is a single point at a structure that r²SCAN relaxed in our DFT code, in a cell that a learned potential had quenched. A defect's structure is a minimum from a search about one site. It needn't be the lowest there, nor its charge the stable one. The cell has one defect for about 100 O, and a uniform background cancels any charge. Its O are matched to the perfect film's by the least movement, which also names any vacant site, and a distance from the defect is from the nearest of that site and its H. r²SCAN and LAK are meta-GGAs, and HSE06 is a screened hybrid. A shift is a core electron's binding energy, as XPS sees it, less its element's mean in the perfect cell. An initial-state shift has no hole, and is that of the depth of r²SCAN's 1s level, for the metals too. A shift with the hole comes from the cost in total energy of taking an electron from one atom's O 1s, In 3d, Ga 2p or Zn 2p shell and out of the cell, while the valence electrons relax, without spin, and the atoms and the other core electrons are held. That cost less the 1s level's depth is set against its mean over eight O, or two atoms of that metal, drawn at random from the perfect cell, and the difference is added to the initial-state shift. A defect's cell is aligned with the perfect one on the levels of the half of the atoms that lie furthest from the defect. The atoms described are any hydroxyl's O, the nearest metal to any H on metal and, where electrons are trapped, the nearby metal or pair of metals whose spheres gain most s electrons in r²SCAN. Beside an H, those must also match the metals that hold the electrons in our DFT code. If that leaves no O or no metal, the most changed one is added, which is that within 4 Å whose 1s level the defect moves most, up or down. In, Ga and Zn count as bonded to O within 2.65, 2.35 and 2.5 Å, and to H within 2.45, 2.2 and 2.25, and H to O within 1.3. An initial-state shift can have the wrong sign beside a defect: in our first 450 or so defects, r²SCAN's hole added 0.4 to 1.0 eV at a hydroxyl, and took 0.3 to 1.0 eV from a metal with trapped electrons, 0.2 ± 0.1 from a hydride's metal and 0.1 ± 0.2 from an O beside a vacancy. Beside a charged defect that was alone, with no free carriers, the shifts would be roughly 0.2 eV higher for each positive charge and lower for each negative one, which can be 100% of them, and that isn't added. The few drawn atoms leave the zero of the shifts with a hole unsure by about 0.04 eV, or 8% of a shift of 0.5 eV. In five defects' cells, a cutoff of 600 eV or four k-points moved r²SCAN's shifts by at most 0.01 eV, or 2% of their mean size. Between gases, such shifts were within about 5% of those of PySCF with all electrons, though each metal had only two or three gases. No larger cell was tried, and no second code has repeated a film. Against hydroxyls' measured O 1s shifts in eight crystalline hydroxides and oxyhydroxides, r²SCAN's were 14% (0.16 eV) off on average, mostly too small, which passes our bar of 25%. LAK's and HSE06's were 12% off. In amorphous InGaZnO₄, ZnGa₂O₄ and ZnAl₂O₄, seven separations of O 1s from a metal's line, less the same in that metal's own oxide, were 92% (0.23 eV) off in r²SCAN, which misses that bar, though the sources themselves scatter by 0.1 to 0.3 eV. The shifts of metal–metal bonds in GaSe and InSe had the right sign and were 33% too small, but are too few for a test. No shift at a vacancy or a hydride was checked. Sites with no such form, which can be most of them, give no value. Two sites that lead to one form count once, and a quantity is over those that have it in all its methods. The methods share their atoms, so they can agree on a difference that is only the sample's scatter."], "members": [{"member": "In:Ga:Zn = 1:0:2, cooled at 10 K/ps", "note": "Over 8 values, with a standard error of about 0.03. In 1, the form lies over another that a wider search found at its site. In 2, the form leaves a lasting rearrangement of the film.", "r²SCAN": -0.02}, {"member": "In:Ga:Zn = 1:1:2, cooled at 30 K/ps", "note": "Over 8 values, with a standard error of about 0.02. In 2, the form leaves a lasting rearrangement of the film.", "r²SCAN": 0.03}, {"member": "In:Ga:Zn = 1:3:2, cooled at 10 K/ps", "note": "Over 8 values, with a standard error of about 0.03. In 1, the form leaves a lasting rearrangement of the film. In 1, the form relaxes to another structure in HSE06.", "r²SCAN": 0.03}]}, {"quantity": "the mean over a film of the change from the perfect film in the number of the cell's O other than a hydroxyl's with an initial-state shift of over +0.8 eV at charge +2", "methods_and_checks": ["Plane-wave PAW DFT in VASP 6.6.1, with the potentials In_d, Ga_d_GW, Zn, O and H, at 450 eV, in a periodic amorphous cell of about 72 metal atoms, made self-consistent at the one k-point (¼, ¼, ¼). Each run begins with a rough one in PBEsol, which in a charged cell gives a BRMIX warning, as it starts from neutral atoms. Every run is a single point at a structure that r²SCAN relaxed in our DFT code, in a cell that a learned potential had quenched. A defect's structure is a minimum from a search about one site. It needn't be the lowest there, nor its charge the stable one. The cell has one defect for about 100 O, and a uniform background cancels any charge. Its O are matched to the perfect film's by the least movement, which also names any vacant site, and a distance from the defect is from the nearest of that site and its H. r²SCAN and LAK are meta-GGAs, and HSE06 is a screened hybrid. A shift is a core electron's binding energy, as XPS sees it, less its element's mean in the perfect cell. An initial-state shift has no hole, and is that of the depth of r²SCAN's 1s level, for the metals too. A shift with the hole comes from the cost in total energy of taking an electron from one atom's O 1s, In 3d, Ga 2p or Zn 2p shell and out of the cell, while the valence electrons relax, without spin, and the atoms and the other core electrons are held. That cost less the 1s level's depth is set against its mean over eight O, or two atoms of that metal, drawn at random from the perfect cell, and the difference is added to the initial-state shift. A defect's cell is aligned with the perfect one on the levels of the half of the atoms that lie furthest from the defect. The atoms described are any hydroxyl's O, the nearest metal to any H on metal and, where electrons are trapped, the nearby metal or pair of metals whose spheres gain most s electrons in r²SCAN. Beside an H, those must also match the metals that hold the electrons in our DFT code. If that leaves no O or no metal, the most changed one is added, which is that within 4 Å whose 1s level the defect moves most, up or down. In, Ga and Zn count as bonded to O within 2.65, 2.35 and 2.5 Å, and to H within 2.45, 2.2 and 2.25, and H to O within 1.3. An initial-state shift can have the wrong sign beside a defect: in our first 450 or so defects, r²SCAN's hole added 0.4 to 1.0 eV at a hydroxyl, and took 0.3 to 1.0 eV from a metal with trapped electrons, 0.2 ± 0.1 from a hydride's metal and 0.1 ± 0.2 from an O beside a vacancy. Beside a charged defect that was alone, with no free carriers, the shifts would be roughly 0.2 eV higher for each positive charge and lower for each negative one, which can be 100% of them, and that isn't added. The few drawn atoms leave the zero of the shifts with a hole unsure by about 0.04 eV, or 8% of a shift of 0.5 eV. In five defects' cells, a cutoff of 600 eV or four k-points moved r²SCAN's shifts by at most 0.01 eV, or 2% of their mean size. Between gases, such shifts were within about 5% of those of PySCF with all electrons, though each metal had only two or three gases. No larger cell was tried, and no second code has repeated a film. Against hydroxyls' measured O 1s shifts in eight crystalline hydroxides and oxyhydroxides, r²SCAN's were 14% (0.16 eV) off on average, mostly too small, which passes our bar of 25%. LAK's and HSE06's were 12% off. In amorphous InGaZnO₄, ZnGa₂O₄ and ZnAl₂O₄, seven separations of O 1s from a metal's line, less the same in that metal's own oxide, were 92% (0.23 eV) off in r²SCAN, which misses that bar, though the sources themselves scatter by 0.1 to 0.3 eV. The shifts of metal–metal bonds in GaSe and InSe had the right sign and were 33% too small, but are too few for a test. No shift at a vacancy or a hydride was checked. Sites with no such form, which can be most of them, give no value. Two sites that lead to one form count once, and a quantity is over those that have it in all its methods. The methods share their atoms, so they can agree on a difference that is only the sample's scatter."], "members": [{"member": "In:Ga:Zn = 1:0:2, cooled at 10 K/ps", "note": "Over 7 values, with a standard error of about 0.34.", "r²SCAN": 0.14}, {"member": "In:Ga:Zn = 1:1:2, cooled at 30 K/ps", "note": "Over 8 values, with a standard error of about 0.33. In 1, the form leaves a lasting rearrangement of the film.", "r²SCAN": 1.38}, {"member": "In:Ga:Zn = 1:3:2, cooled at 10 K/ps", "note": "Over 8 values, with a standard error of about 0.60. In 1, the form leaves a lasting rearrangement of the film.", "r²SCAN": 1.38}]}, {"quantity": "the mean over a film of the change from the perfect film in the number of the cell's O with an initial-state shift of over +0.8 eV at charge 0", "methods_and_checks": ["Plane-wave PAW DFT in VASP 6.6.1, with the potentials In_d, Ga_d_GW, Zn, O and H, at 450 eV, in a periodic amorphous cell of about 72 metal atoms, made self-consistent at the one k-point (¼, ¼, ¼). Each run begins with a rough one in PBEsol, which in a charged cell gives a BRMIX warning, as it starts from neutral atoms. Every run is a single point at a structure that r²SCAN relaxed in our DFT code, in a cell that a learned potential had quenched. A defect's structure is a minimum from a search about one site. It needn't be the lowest there, nor its charge the stable one. The cell has one defect for about 100 O, and a uniform background cancels any charge. Its O are matched to the perfect film's by the least movement, which also names any vacant site, and a distance from the defect is from the nearest of that site and its H. r²SCAN and LAK are meta-GGAs, and HSE06 is a screened hybrid. A shift is a core electron's binding energy, as XPS sees it, less its element's mean in the perfect cell. An initial-state shift has no hole, and is that of the depth of r²SCAN's 1s level, for the metals too. A shift with the hole comes from the cost in total energy of taking an electron from one atom's O 1s, In 3d, Ga 2p or Zn 2p shell and out of the cell, while the valence electrons relax, without spin, and the atoms and the other core electrons are held. That cost less the 1s level's depth is set against its mean over eight O, or two atoms of that metal, drawn at random from the perfect cell, and the difference is added to the initial-state shift. A defect's cell is aligned with the perfect one on the levels of the half of the atoms that lie furthest from the defect. The atoms described are any hydroxyl's O, the nearest metal to any H on metal and, where electrons are trapped, the nearby metal or pair of metals whose spheres gain most s electrons in r²SCAN. Beside an H, those must also match the metals that hold the electrons in our DFT code. If that leaves no O or no metal, the most changed one is added, which is that within 4 Å whose 1s level the defect moves most, up or down. In, Ga and Zn count as bonded to O within 2.65, 2.35 and 2.5 Å, and to H within 2.45, 2.2 and 2.25, and H to O within 1.3. An initial-state shift can have the wrong sign beside a defect: in our first 450 or so defects, r²SCAN's hole added 0.4 to 1.0 eV at a hydroxyl, and took 0.3 to 1.0 eV from a metal with trapped electrons, 0.2 ± 0.1 from a hydride's metal and 0.1 ± 0.2 from an O beside a vacancy. Beside a charged defect that was alone, with no free carriers, the shifts would be roughly 0.2 eV higher for each positive charge and lower for each negative one, which can be 100% of them, and that isn't added. The few drawn atoms leave the zero of the shifts with a hole unsure by about 0.04 eV, or 8% of a shift of 0.5 eV. In five defects' cells, a cutoff of 600 eV or four k-points moved r²SCAN's shifts by at most 0.01 eV, or 2% of their mean size. Between gases, such shifts were within about 5% of those of PySCF with all electrons, though each metal had only two or three gases. No larger cell was tried, and no second code has repeated a film. Against hydroxyls' measured O 1s shifts in eight crystalline hydroxides and oxyhydroxides, r²SCAN's were 14% (0.16 eV) off on average, mostly too small, which passes our bar of 25%. LAK's and HSE06's were 12% off. In amorphous InGaZnO₄, ZnGa₂O₄ and ZnAl₂O₄, seven separations of O 1s from a metal's line, less the same in that metal's own oxide, were 92% (0.23 eV) off in r²SCAN, which misses that bar, though the sources themselves scatter by 0.1 to 0.3 eV. The shifts of metal–metal bonds in GaSe and InSe had the right sign and were 33% too small, but are too few for a test. No shift at a vacancy or a hydride was checked. Sites with no such form, which can be most of them, give no value. Two sites that lead to one form count once, and a quantity is over those that have it in all its methods. The methods share their atoms, so they can agree on a difference that is only the sample's scatter."], "members": [{"member": "In:Ga:Zn = 1:0:2, cooled at 10 K/ps", "note": "Over 8 values, with a standard error of about 0.19. In 1, the form lies over another that a wider search found at its site. In 2, the form leaves a lasting rearrangement of the film.", "r²SCAN": 0.0}, {"member": "In:Ga:Zn = 1:1:2, cooled at 30 K/ps", "note": "Over 8 values, with a standard error of about 0.25. In 2, the form leaves a lasting rearrangement of the film.", "r²SCAN": 0.25}, {"member": "In:Ga:Zn = 1:3:2, cooled at 10 K/ps", "note": "Over 8 values, with a standard error of about 0.23. In 1, the form leaves a lasting rearrangement of the film. In 1, the form relaxes to another structure in HSE06.", "r²SCAN": -0.12}]}]}